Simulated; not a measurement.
{"step": "ring-C6* → chain-C6*", "abbreviations": {"ring-C6": "a ring of bare carbon atoms, C6", "chain-C6": "a chain of bare carbon atoms, C6"}, "face": "Ir(111)", "about": "Part of a survey of atoms and small clusters of C, B, Si and P, some with N or O, which a precursor or co-reactant might leave in the thermal atomic layer deposition of Ir on itself. The slab was cut from the crystal at rev-vdW-DF2's lattice (a = 3.859 Å), and is 11.1 Å thick, with its lowest 67% of atoms held. In rev-vdW-DF2's tests of this slab with Cl, CO and an adatom, a finer k-mesh than the energies' moved an energy of adsorption by up to 0.02 eV (1.0%), a wider cell (where the site was the same) by 0.05 eV (2.3%), and more held layers by 0.06 eV (2.9%), where the percentages are of those energies' mean size.", "method": "Plane-wave PAW DFT in our DFT code. rev-vdW-DF2 made the structures and vibrations, from starts that learned potentials proposed, and r²SCAN+rVV10, optB88-vdW and RPBE are single points on those structures. optB88-vdW is close kin to rev-vdW-DF2, so their agreement shows little, and RPBE has no dispersion, so it binds large fragments too weakly. A star marks what is adsorbed. Each fragment is alone in its cell on a clean face, where a film that grows is crowded and rough. Energies are electronic, with no zero-point energy unless they say so. The slab is Ir96, with its lowest 64 atoms held, in a cell of 1.03 nm² by 25 Å, with a dipole correction. Its k-mesh is 2×2 shifted for structures and 3×3 shifted for energies, which are extrapolated from a Gaussian smearing of 0.2 eV. Each energy had a search for lower electronic states. rev-vdW-DF2's also tested for a magnet, and the other methods have spin only where it found one. Wavenumbers are with the slab held still, so by the reduced mass the stretch of a bond to one of its atoms is too low, by up to about half where that atom is much the lighter. Reactants and products are each at their lowest found, and apart, from runs that aren't among those timed here. Atoms count as bonded within 1.22 times the sum of their covalent radii plus 0.1 Å, and hollows of different stacking aren't told apart.", "search": "The learned potential PET-MAD began 18 scans and 40 guesses with the bonds half made, and refined the lowest, which it also tried at 24 other places. Another learned potential climbed from 32 copies of the lowest tops. DFT tried 1 of the lowest paths, and a lower one may exist. Moves between sites and conformers are taken to be faster than the step. One calculator jumped between all these structures, which is the likely cause of any warning on its trajectory's energy.", "known_errors": ["Against 15 barriers of small molecules on Ru, Rh, Ir and NiAl, derived from measurements (three are those of functionals that match molecular beams, one of them RPBE), the mean absolute error was 0.41 eV (46% of the mean size) in rev-vdW-DF2, 0.50 (55%) in r²SCAN+rVV10, 0.35 (39%) in optB88-vdW and 0.16 (18%) in RPBE. On average rev-vdW-DF2 put the 7 from the gas 0.56 eV (77%) too low, the 5 splittings on the surface 0.29 eV (31%) too low and the 3 recombinations 0.28 eV (22%) too high. In rev-vdW-DF2, 29 differences between them of over 0.2 eV (0.87 on average) were 58% off, and 86% had the right sign. So rev-vdW-DF2 missed our pass mark (0.2 eV and 25%, with differences under 50% off and 85% right in sign). RPBE met it. Trends between faces are barely tested. No measured case had a halogen, a precursor or a large ligand, or was on Mo or a silicide.", "No measured case had B, Si, P, a bare cluster or a C–C scission, and the error in an energy of formation grows with each atom.", "A random 162 steps were searched again on PET-MAD alone, about three times as hard and from another seed. In rev-vdW-DF2 its top was over 0.1 eV lower (about 14% of a typical barrier) in 24, and that much higher in 11. Only 10 of the lower ones were converged saddles that lead to the products, and those were at most 0.5 eV lower.", "As a test of the program alone, VASP made r²SCAN+rVV10 single points on the same structures for 1099 steps of smaller fragments without spin. Its barriers differed from our DFT code's by a mean 0.004 eV (0.6% of their mean size), and by at most 0.03."], "outcome": "The top is a saddle that was converged on DFT's forces, with a negative curvature along its mode. DFT relaxations from its two sides gave the structures before and after it. Those could stop at 0.05 eV/Å, so either may be a shelf and no true minimum.", "top_above_the_reactants_eV": {"rev-vdW-DF2": 1.45, "r²SCAN+rVV10": 1.47, "optB88-vdW": 1.42, "RPBE": 1.44, "range": "0.05 eV, 3% of their mean size (0.05 eV without RPBE)"}, "reaction_energy_eV": {"rev-vdW-DF2": 0.16, "r²SCAN+rVV10": 0.26, "optB88-vdW": -0.12, "RPBE": -0.14, "range": "0.40 eV, 235% of their mean size (0.38 eV without RPBE)", "signs": "differ"}, "rates": {"about": "By transition-state theory, at kT/h over the highest in free energy of the top and the two sides, with no tunnelling, diffusion or count of equivalent paths. Where two fragments meet, a constant is per site, and is to be multiplied by both coverages. The adsorbate's atoms vibrate harmonically on a rigid slab, with imaginary modes and those under 50 cm⁻¹ raised to that, which understates the entropy of what is loosely bound.", "°C": [200, 300, 400], "forward": {"rev-vdW-DF2_zero_point_change_to_the_top_eV": -0.1, "rev-vdW-DF2_prefactor_over_the_top_at_300_°C_per_s": "3.3e+13", "log10_rate_constant_per_s": {"rev-vdW-DF2": [-1.0, 1.6, 3.5], "r²SCAN+rVV10": [-1.2, 1.5, 3.4], "optB88-vdW": [-0.6, 1.9, 3.8], "RPBE": [-0.8, 1.8, 3.6], "range": [0.6, 0.4, 0.4], "range_without_RPBE": [0.6, 0.4, 0.4]}}, "backward": {"rev-vdW-DF2_zero_point_change_to_the_top_eV": -0.04, "rev-vdW-DF2_prefactor_over_the_top_at_300_°C_per_s": "9.1e+11", "log10_rate_constant_per_s": {"rev-vdW-DF2": [-1.4, 0.9, 2.5], "r²SCAN+rVV10": [-0.5, 1.6, 3.1], "optB88-vdW": [-3.9, -1.2, 0.7], "RPBE": [-4.4, -1.6, 0.4], "range": [3.9, 3.2, 2.7], "range_without_RPBE": [3.4, 2.8, 2.4]}}}, "in_rev-vdW-DF2": {"apart": {"ring-C6*": "C to 2 Ir (×6)", "chain-C6*": "C to 3 Ir (×2); C to 1 Ir (×2)"}, "along_the_path": {"before": {"eV_against_the_top_on_the_structures_mesh": -1.44, "parting_C5–C6_Å": 1.46, "bonded": "C to 2 Ir (×6)"}, "top": {"eV_against_the_top_on_the_structures_mesh": 0.0, "parting_C5–C6_Å": 2.31, "bonded": "C to 2 Ir (×6)"}, "after": {"eV_against_the_top_on_the_structures_mesh": -0.42, "parting_C5–C6_Å": 3.25, "bonded": "C to 2 Ir (×4); C to 3 Ir (×2)"}}, "at_the_top": {"bonds_to_the_slab_Å": {"C1–Ir(s)": [2.06, 2.24], "C2–Ir(s)": [2.04, 2.24], "C3–Ir(s)": [2.03, 2.24], "C4–Ir(s)": [2.07, 2.24], "C5–Ir(s)": [1.93, 2.32], "C6–Ir(s)": [1.92, 2.33]}, "own_bonds_Å": {"C1–C2": 1.45, "C2–C3": 1.47, "C3–C4": 1.45, "C4–C5": 1.4, "C1–C6": 1.4}, "bader_charge_e": -1.12, "bader_charges_e": {"C1": -0.2, "C2": -0.14, "C3": -0.14, "C4": -0.21, "C5": -0.22, "C6": -0.22}, "work_function_eV": {"clean": 5.75, "with_it": 5.48}, "d_band_centre_of_the_bonded_atoms_when_clean_eV": -2.13, "largest_move_of_a_slab_atom_Å": 0.2, "wavenumbers_cm-1": "456i 234 237 287 341 424 474 490 519 523 571 584 770 861 963 1063 1250 1260", "structure_Å": "C1 0.00 0.00 1.68; C2 0.67 1.28 1.65; C3 -0.06 2.56 1.65; C4 -1.51 2.62 1.67; C5 -2.50 1.64 1.62; C6 -1.35 -0.37 1.63; Ir(s) 0.64 -1.16 0.09; Ir(s) -0.87 1.25 0.02; Ir(s) 2.00 1.25 0.11; Ir(s) 0.58 3.72 0.11; Ir(s) -2.22 3.74 0.09; Ir(s) -3.68 1.28 0.14; Ir(s) -2.25 -1.20 0.15"}}, "run_times": ["a search for a fragment's poses with the learned potential PET-MAD (102 atoms): 828 s on 16 vCPUs (Intel Xeon).", "a search for a step's saddles with the learned potential PET-MAD (102 atoms): 605 s on 16 vCPUs (Intel Xeon).", "rev-vdW-DF2 search for a saddle and its ends in our DFT code, with the learned potential PET-MAD choosing the steps (102 atoms): 587 s on 16 vCPUs (AMD EPYC).", "rev-vdW-DF2 relaxation of a slab in our DFT code (96 atoms): 58 s on 16 vCPUs (AMD EPYC).", "rev-vdW-DF2 single point on a slab in our DFT code, with a search for lower electronic states, 3 runs (96 to 102 atoms): 31 to 459 s each on 16 vCPUs (AMD EPYC).", "r²SCAN+rVV10 single point on a slab in our DFT code, with a search for lower electronic states, 2 runs (96 to 102 atoms): 200 to 332 s each on 16 vCPUs (AMD EPYC).", "optB88-vdW single point on a slab in our DFT code, with a search for lower electronic states, 2 runs (96 to 102 atoms): 49 to 149 s each on 16 vCPUs (AMD EPYC, Intel Xeon).", "RPBE single point on a slab in our DFT code, with a search for lower electronic states, 2 runs (96 to 102 atoms): 49 to 59 s each on 16 vCPUs (AMD EPYC).", "searches for saddles and their ends with a learned potential, and not DFT (102 atoms): 20 s on one shared H100.", "rev-vdW-DF2 force constants of an adsorbate by finite differences in our DFT code (102 atoms): 3,627 s on 16 vCPUs (Intel Xeon)."]}